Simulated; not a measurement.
{"material": "amorphous Ti₀.₅Zr₀.₅O₁.₇₁N₀.₁₉ on 4H-SiC", "family": "amorphous insulators on GaN and silicon carbide", "design": {"channel": "4H-SiC", "host": "Zr", "guest": "Ti", "share": 0.5, "nitrogen": 0.1}, "what": "band alignment of amorphous Ti₀.₅Zr₀.₅O₁.₇₁N₀.₁₉ on 4H-SiC(0001)", "method": "The line-up is the mean of 10 stacks in r²SCAN, and the insulator's edges are the median of 6 vibrating cells in dielectric-dependent PBE0. All were quenched with the learned potential PET-MAD. The channel's edges are HSE06's, with spin–orbit coupling. The code is our DFT code, but for the channel's lattice and spin–orbit shift and the permittivity, which are VASP's. The interfaces are abrupt, with no interlayer. A stack has a gap if r²SCAN gives it over 0.3 eV at its one k-point. The others are averaged in, and the barriers are unsound if they are the majority. The optical permittivity is from r²SCAN in VASP.", "check_against_measurements": {"summary": "Barriers for holes were compared with 18 photoemission values from three groups, mostly of simple oxides on GaN. A change of insulator within one group's values was 0.63 eV off, against 1.03 eV for predicting no change, but among the metal oxides alone it was hardly better than predicting no change. Barriers for electrons failed the same check (1.6 eV off, no better than no change), and oxynitrides, the interface's own dipole and the other properties are unchecked.", "properties": {"barrier for holes": {"bar": "missed, with an error in a change of 0.63 eV, where 0.5 was allowed and predicting no change gives 1.03", "least_change_taken_as_resolved": "0.65 eV"}}, "failed": {"barrier for electrons": "an error in a change of 1.63 eV, against a bar of 0.50 and 1.60 for predicting no change"}}, "known_limit": "Against 12 measured cases on GaN and SiC, ten of this method's conduction edges were within about 0.8 eV, as often high as low. MgO's was about 3 eV too low, and that of an oxide of Al and Ti 1.5 eV too high. So a change in the barrier for electrons between insulators was no better than predicting none.", "caveats": ["By our own rule, a cell is partly crystallised if its cations' strongest Bragg peak is over half a perfect crystal's. Glassy ones have 0.15 to 0.4 of it, and some lie between.", "The hybrid's gaps of these glasses can miss those of real films by about 2 eV either way. Silica's is 9.9 eV against a measured 8.9 (Afanas'ev and Stesmans, 2000), and MgO's barriers on GaN are 2.3 eV for holes and 0.1 for electrons, against a measured 1.2 and 2.8 (Supardan and colleagues, 2019)."], "percent_of_stacks_with_a_gap": 100.0, "channel_gap_ev": 3.137, "values": {"electron_barrier_ev": -0.494, "hole_barrier_ev": 1.594, "insulator_gap_ev": 4.238, "density_g_cm3": 4.421, "optical_permittivity": 5.001}, "standard_errors_of_sampling": {"electron_barrier_ev": 0.12, "hole_barrier_ev": 0.094, "insulator_gap_ev": 0.092, "density_g_cm3": 0.032, "optical_permittivity": 0.048}, "partly_crystallised_but_counted_with_the_rest": {"stacks": "0 of 10", "cells_of_the_glass": "0 of 6"}, "definitions": "The barrier for holes is the channel's valence edge less the insulator's, and that for electrons is the insulator's conduction edge less the channel's. By our own rule, the glass's valence edge passes over one filled level for every 20 anions, which in oxides usually puts it 0.2 to 0.7 eV under the highest, and with nitrogen can put it further. Its conduction edge passes over up to as many empty levels that are spread over fewer than ten atoms.", "run_times": ["r²SCAN and HSE06 on the channel's crystal in our DFT code (8 atoms): 8 s on 16 vCPUs (Intel Xeon).", "melt, quench and vibrations of the glass with PET-MAD, 6 runs (99 atoms): 1,446 to 2,014 s each on 4 vCPUs (AMD EPYC).", "r²SCAN relaxation of the glass in our DFT code, 6 runs (99 atoms): 172 to 672 s each on 16 vCPUs (AMD EPYC).", "levels of the glass in our DFT code, once with HSE06 and twice with dielectric-dependent PBE0, 6 runs (99 atoms): 223 to 360 s each on 16 vCPUs (AMD EPYC, Intel Xeon).", "melt and quench of the insulator on the channel with PET-MAD, 10 runs (278 atoms): 1,147 to 1,935 s each on 16 vCPUs (AMD EPYC, Intel Xeon).", "r²SCAN relaxation of the stack in our DFT code, 10 runs (374 atoms): 203 to 492 s each on 16 vCPUs (AMD EPYC)."]}